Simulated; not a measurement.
{"formula": "Y2ScAlC", "space_group": "P4/mmm", "property": "orbital make-up of the electronic states", "method": {"name": "r²SCAN, with Löwdin's projections of the states", "program": "our DFT code", "known_error": "In our tests on 61 crystals, our DFT code and VASP agreed within 0.05 eV on a centre and 1 point on a share nine times in ten, but another choice of orbitals often changes a share by 10 to 60% of itself, and typically moves a centre by 0.1 eV, or by 0.3 for an early metal's d and 0.7 for a metal's p."}, "notes": ["Our DFT code projects the states on free atoms' orbitals, made orthogonal by Löwdin's method, and our own script averages over energy, so counts and shares are approximate.", "A shell's centre is the mean energy of the middle 80% of its filled states, over all its element's atoms, and its marks are the means around their 10% and 90% points. Its count includes its share of the bonds, so a formally empty shell has one too.", "Energies are from the Fermi level, and states are counted down to −17 eV. A shell may have gaps between its marks, so its centre is a mean and needn't be a level. Weight in a distant band can pull a mark far out, and the centre too.", "Densities of states are of both spins, and are converged to about 5%, except beside narrow peaks and in dips. Those at the Fermi level are averaged over about 0.1 eV, so beside a steep edge they take in its tail.", "The rest of the states lies in shells that aren't named, such as most elements' outer s, or in no orbital, as between the atoms. Most metals' empty p shells aren't projected on, so their neighbours' counts and shares take in part of that weight.", "The d shells of Y and Sc are wide enough to take in part of the neighbours' states, so their weight in the filled states and at the Fermi level can be too high."], "values": {"filled_shells": {"Y 4d": {"electrons_per_atom": 2.0, "centre_eV": -1.84, "lower_mark_eV": null, "upper_mark_eV": -0.4}, "Sc 3d": {"electrons_per_atom": 1.6, "centre_eV": -1.62, "lower_mark_eV": null, "upper_mark_eV": -0.5}, "Al 3p": {"electrons_per_atom": 2.7, "centre_eV": -1.14, "lower_mark_eV": -2.8, "upper_mark_eV": -0.5}, "C 2p": {"electrons_per_atom": 3.4, "centre_eV": -2.04, "lower_mark_eV": -3.3, "upper_mark_eV": -1.0}}, "states_at_the_fermi_level_per_eV_per_atom": 0.14, "mean_states_per_eV_per_atom_in_ranges_from_the_fermi_level": {"−1.5 to 0 eV": 0.9, "−0.3 to 0 eV": 0.25, "0 to 0.3 eV": 0.18, "0 to 1.5 eV": 0.48}, "shares_at_the_fermi_level_percent": {"Y 4d": 49, "Sc 3d": 26, "Al 3p": 20, "C 2p": 1, "the rest": 3}, "states_at_the_fermi_level_per_eV_per_atom_of_its_element": {"Y 4d": 0.18, "Sc 3d": 0.19, "Al 3p": 0.15, "C 2p": 0.01}}, "structure": {"cell": {"a": 4.884, "c": 4.534}, "sites": [["Y", "2e", 0, 0.5, 0.5], ["Sc", "1a", 0, 0, 0], ["Al", "1c", 0.5, 0.5, 0], ["C", "1b", 0, 0, 0.5]], "relaxed_in": "r²SCAN", "starting_structure": "a calculated one from the Alexandria database"}, "ground_state": {"method": "r²SCAN", "program": "our DFT code", "energy_above_hull_meV_per_atom": 16, "magnetic_order": "none"}, "notes_on_the_results": {"notes": ["Part of Y 4d lies far down, among the s bands, which pull its lower mark down to −6.1 eV, so that isn't given as a value.", "Part of Sc 3d lies far down, among the s bands, which pull its lower mark down to −5.3 eV, so that isn't given as a value.", "Within 1.5 eV of the Fermi level the density of states, per eV and atom and averaged over about 0.1 eV, is highest (1.34) at −0.75 eV. It stays above half of that from −1.53 to −0.43 eV, which reaches beyond those 1.5 eV. Within 1.5 eV of the Fermi level it is lowest (0.12) at +0.05 eV."]}, "run_times": {"this_property": ["Our DFT code, r²SCAN single point with density of states (5 atoms, 392 k-points, 2,940-point k-mesh for the density of states): 23 s on 4 vCPUs (AMD EPYC)."]}}